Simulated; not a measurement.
{"formula": "BaAg2GeSeS3", "space_group": "P1", "property": "refractive index and optical absorption", "method": {"name": "r²SCAN+rVV10 by independent particles, moved to HSE06's gap, without excitons, local fields, phonons or spin–orbit coupling", "program": "dft", "known_error": "In our tests on 54 crystals with direct gaps over 1.2 eV, it missed the refractive index measured below the gap by 3% on average, while Abbe numbers were about a quarter too high, and absorption near the edge was often only half the measured."}, "notes": ["The onsets share the error of HSE06's gap. In our tests on 80 compounds of Cu or Ag, HSE06 missed the measured gap by 0.35 eV on average, and was usually too narrow.", "Coordinates of k are in the reciprocal axes of the conventional cell.", "The remaining notes are on the crystal's structure and ground state.", "r²SCAN+rVV10 puts Cu's and Ag's filled d levels too high, so such a compound's gap is typically 0.6 to 1.1 eV too narrow, and can close."], "caution": "Some of these results are doubtful; see the notes after them.", "structure": {"cell": {"a": 6.277, "b": 6.322, "c": 6.339, "alpha": 112.53, "beta": 114.52, "gamma": 100.87}, "sites": [["Ag", "1a", 0, 0, 0], ["Ag", "1a", 0.4023, 0.3737, 0.0019], ["Ba", "1a", 0.2057, 0.6828, 0.5144], ["Ge", "1a", 0.6871, 0.1674, 0.4903], ["Se", "1a", 0.0421, 0.5291, 0.8887], ["S", "1a", 0.3405, 0.1977, 0.4896], ["S", "1a", 0.669, 0.1493, 0.1257], ["S", "1a", 0.7282, 0.8301, 0.5014]], "relaxed_in": "r²SCAN+rVV10", "starting_structure": "a calculated one from the Open Quantum Materials Database"}, "values": {"refractive_index_at_long_wavelengths": 2.49, "electronic_permittivity": 6.18, "refractive_index_at_589_nm": 2.66, "refractive_index_at_589_nm_by_polarisation": {"at 46° from a": 2.53, "at 38° from b": 2.71, "at 45° from c": 2.74}, "birefringence_at_long_wavelengths": 0.155, "birefringence_at_589_nm": 0.207, "abbe_number": null, "onset_of_direct_absorption_at_1_per_μm_eV": 2.77, "onset_above_band_gap_eV": 1.31, "onset_of_direct_absorption_at_10_per_μm_eV": 3.36, "direct_absorption_at_589_nm_per_μm": 0.21, "efficiency_of_an_ideal_solar_cell_0.5_μm_thick_by_direct_absorption_percent": 8.1}, "ground_state": {"method": "r²SCAN+rVV10", "program": "dft", "energy_above_hull_meV_per_atom": 2, "magnetic_order": "none"}, "notes_on_the_results": {"notes": ["Every transition is moved up by 0.63 eV, which makes the least direct gap 1.54 eV, as in HSE06. The band gap in HSE06 is 1.46 eV, and without phonons nothing is absorbed between the two.", "The transition across r²SCAN+rVV10's least direct gap, at the zone-boundary point k = (0.5, 0.5, −0.5), is weak: its Kane energy 2|p|²/m is 0.06 eV, as a mean over polarisations. The first transition at that point whose mean Kane energy is 1 eV or more lies 1.91 eV higher.", "Direct absorption that is under 1 per μm, but can still matter in a thick piece, begins at the least direct gap of 1.54 eV.", "Some polarisation reaches 1 per μm at 2.55 eV, and at 2.91 eV all of them do, a spread of 0.35 eV. The first polarisation lies at 50° from c and the last at 48° from b, 90° apart.", "Up to 9 eV, the mean ε₂, smoothed, has peaks of 7.7 at 4.9 eV and 8.3 at 6.6 eV.", "Light of 589 nm lies above the direct gap, so the index there is the real part of a complex one, which we haven't tested and which can change fast with the wavelength. The mean index rises by 0.1596 from 656 to 486 nm, for an Abbe number of 10.4, which doesn't count, since the crystal absorbs at or near those wavelengths.", "Sunlight (AM1.5G) offers 30.3 mA/cm² above the band gap of 1.46 eV, of which a film 500 nm thick on a mirror, with no reflection at its front, absorbs 7.7 by direct transitions. With only the radiative loss of a perfect absorber with that gap, a film's efficiency would be 8.1%."]}, "run_times": {"this_property": ["HSE06 single point with band energies (8 atoms, 100 k-points, bands at 2 k-points): 45 s on 16 vCPUs (AMD EPYC).", "r²SCAN+rVV10 single point with independent-particle optics, 2 runs (8 atoms, 180 k-points): 20 s (1 k-point for the optics, 18 empty bands) and 2.1 min (41 empty bands) on 16 vCPUs (AMD EPYC).", "Together these used 52 vCPU-minutes."]}}